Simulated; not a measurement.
{"formula": "CoAs", "space_group": "P6_3/mmc", "property": "phonon-limited electrical resistivity", "method": {"name": "An attempt at harmonic phonons and their coupling to the electrons by linear response in r²SCAN, without spin–orbit coupling", "program": "dft", "known_error": "In our tests, several metals that have been made had an imaginary phonon in PBEsol, and of the 48 that didn't, three had one in r²SCAN."}, "notes": ["The run wasn't on the structure given, but on the one to which it relaxes again in r²SCAN without moments.", "The remaining notes are on the crystal's structure and ground state.", "r²SCAN puts the magnetic metals Cr, Fe and Co too low in energy beside many of their compounds, so one that has been made can seem unstable, most of all where that element is among its competing phases."], "caution": "The crystal's structure or ground state is in some doubt; see the notes after the results.", "structure": {"cell": {"a": 3.541, "c": 4.989}, "sites": [["Co", "2a", 0, 0, 0], ["As", "2c", "1/3", "2/3", 0.25]], "relaxed_in": "r²SCAN", "starting_structure": "a calculated one from the Materials Project"}, "values": {"resistivity_300K_microohm_cm": null}, "ground_state": {"method": "r²SCAN", "program": "dft", "energy_above_hull_meV_per_atom": 43, "magnetic_order": "antiferromagnetic"}, "notes_on_the_results": {"notes": ["No value is given. The ground state has moments, which a run in PBEsol didn't keep, and this calculation is of the crystal without them.", "In r²SCAN it has an imaginary harmonic phonon, of 9.0i meV at q = (0.5, 0, 0) in the reciprocal axes of the cell that is given. The crystal may distort, or be held by its atoms' own motion, or the functional may be wrong. In that phonon, As has 50% of the atoms' mean square displacement and Co 50%. That displacement is 52% along c and 48% in the plane of a and b. Of the mean square motion between As and its nearest neighbours (Co), 1% is along the bonds and the rest across them.", "The remaining notes are on the crystal's structure and ground state.", "Another structure of this formula, a measured one (COD 9007662) in space group Pnma, lies 26 meV per atom below the crystal.", "DFT often gives a metal weak moments that the real one lacks, so this one's may not be real.", "In its magnetic order, a distortion strains the crystal by up to 0.2%, which is averaged out in the structure that is given."]}, "run_times": {"this_property": ["r²SCAN single point (4 atoms, 245 k-points): 4 s on 4 vCPUs (Intel Xeon).", "r²SCAN relaxation (4 atoms, 968 k-points, 5 steps): 23 s on 4 vCPUs (Intel Xeon).", "r²SCAN relaxation (4 atoms, 4,693 k-points, 4 steps): 11 s on 16 vCPUs (Intel Xeon).", "r²SCAN DFPT electron–phonon coupling with its ground state, Boltzmann resistivity and Eliashberg equations, stopped early after an imaginary phonon (4 atoms, 384 k-points, 48-point q-mesh): 92 s on 16 vCPUs (Intel Xeon).", "Together these used 29 vCPU-minutes."]}}